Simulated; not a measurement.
{"formula": "CsCr2Cl6", "space_group": "P-31m", "property": "orbital make-up of the electronic states", "method": {"name": "r²SCAN+U+rVV10 (U = 1 eV on Cr), with Löwdin's projections of the states", "program": "our DFT code", "known_error": "In our tests on eleven compounds of Cr to Ni, VASP's U, which acts on other orbitals than our DFT code's, gave the d states 1 to 9 points more of the valence edge, in one made the lowest empty state another band's, and moved the d states' centre up by up to 0.4 eV and the anion's p down by up to 0.6 in the five where those were compared, while another choice of orbitals often changes a share by 10 to 60% of itself."}, "notes": ["Our DFT code projects the states on free atoms' orbitals, made orthogonal by Löwdin's method, and our own script averages over energy, so counts and shares are approximate.", "A shell's centre is the mean energy of the middle 80% of its filled states, over all its element's atoms, and its marks are the means around their 10% and 90% points. Its count includes its share of the bonds, so a formally empty shell has one too.", "Energies are from the valence-band top, and states are counted down to −17 eV. A shell may have gaps between its marks, so its centre is a mean and needn't be a level. Weight in a distant band can pull a mark far out, and the centre too.", "The U lowers the filled states of the shell that it acts on and raises the empty ones, so these figures depend on its size.", "The shares of the highest filled and the lowest empty state are means over any states that are degenerate with them. Those within 0.3 eV can differ, since a flatter band nearby can outweigh that state.", "The rest of the states lies in shells that aren't named, such as most elements' outer s, or in no orbital, as between the atoms. Most metals' empty p shells aren't projected on, so their neighbours' counts and shares take in part of that weight.", "The empty d shell of Cs isn't projected on, so the other atoms' shares take in part of that weight.", "These states are calculated without spin–orbit coupling, which would split Cs 5p.", "The remaining notes are on the crystal's structure and ground state.", "In our tests on five chlorides and bromides, the gap in r²SCAN with a U was up to 1.5 eV too narrow.", "r²SCAN+U+rVV10 can choose the wrong magnetic order, or give one to a crystal that really has none."], "caution": "The crystal's structure or ground state is in some doubt; see the notes after the results.", "values": {"filled_shells": {"Cs 5p": {"electrons_per_atom": 6.0, "centre_eV": -8.68, "lower_mark_eV": -8.7, "upper_mark_eV": -8.3}, "Cr 3d": {"electrons_per_atom": 4.5, "centre_eV": -3.44, "lower_mark_eV": -6.1, "upper_mark_eV": -1.4}, "Cl 3p": {"electrons_per_atom": 5.5, "centre_eV": -4.24, "lower_mark_eV": -5.7, "upper_mark_eV": -2.8}}, "shares_within_0.3_eV_of_the_valence_band_top_percent": {"Cr 3d": 64, "Cl 3p": 30, "the rest": 6}, "shares_within_0.3_eV_of_the_conduction_band_bottom_percent": {"Cr 3d": 60, "Cl 3p": 36, "the rest": 4}, "shares_of_the_highest_filled_state_percent": {"Cr 3d": 63, "Cl 3p": 31, "the rest": 6}, "shares_of_the_lowest_empty_state_percent": {"Cr 3d": 61, "Cl 3p": 34, "the rest": 5}, "other_spins_edge_below_the_valence_band_top_eV": 2.84, "other_spins_edge_above_the_conduction_band_bottom_eV": 2.15, "top_and_bottom_have_opposite_spins": false}, "structure": {"cell": {"a": 6.302, "c": 7.761}, "sites": [["Cs", "1a", 0, 0, 0], ["Cr", "2d", "1/3", "2/3", 0.5], ["Cl", "6k", 0.368, 0, 0.3235]], "relaxed_in": "r²SCAN+U+rVV10 (U = 1 eV on Cr)", "starting_structure": "a calculated one from the Alexandria database"}, "ground_state": {"method": "r²SCAN+U+rVV10", "program": "our DFT code", "energy_above_hull_meV_per_atom": 62, "magnetic_order": "ferromagnetic", "kind_of_order_is_decided_in_this_method": false}, "notes_on_the_results": {"notes": ["The highest energy at which Cs 5p holds most of the states is −8.60 eV, and the next band begins 2.15 eV above that.", "The remaining notes are on the crystal's structure and ground state.", "The magnetic order is undecided, since the lowest states are too close to rank with confidence.", "In its magnetic order, a distortion strains the crystal by up to 1.4% and shifts atoms by up to 0.08 Å, which is averaged out in the structure that is given.", "The electrons with a U may settle in several states, and this is the lowest that a search found in this cell."]}, "run_times": {"this_property": ["Our DFT code, r²SCAN+U+rVV10 single point with density of states (9 atoms, 144 k-points, 700-point k-mesh for the density of states, spin-polarised): 86 s on 16 vCPUs (Intel Xeon)."]}}